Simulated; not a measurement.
{"formula": "V3Mo3Fe", "space_group": "P2_1/m", "property": "Bader charges", "method": {"name": "r²SCAN, with Bader's analysis of the density", "program": "our DFT code", "known_error": "In our tests on over 100 crystals, our DFT code's and VASP's mean charges of an element differed by 0.01 e in the median, and by about 0.3 e at most, in perchlorates, where our DFT code's match a calculation with all the electrons."}, "notes": ["Sites are numbered by element in the order of the structure's list, and are given only where an element's atoms differ by 0.05 e or more.", "A Bader charge is not an oxidation state: in a salt it's usually smaller, and in an alloy it also counts how the atoms share the space.", "Our own script averages the atoms' charges, and gives any maximum of the density on a bond between two like atoms of a non-metal or metalloid to those atoms.", "Electrons between the atoms, as in an electride, count as an atom's unless the density has a maximum there.", "The remaining notes are on the crystal's structure and ground state.", "r²SCAN puts the magnetic metals Cr, Fe and Co too low in energy beside many of their compounds, so one that has been made can seem unstable, most of all where that element is among its competing phases.", "r²SCAN can give a metal moments that are too large, or that the real one lacks, and can choose the wrong order."], "structure": {"cell": {"a": 6.632, "b": 4.296, "c": 7.454, "beta": 112.02}, "sites": [["V", "2e", 0.0726, 0.25, 0.105], ["V", "2e", 0.6438, 0.25, 0.9668], ["V", "2e", 0.9275, 0.25, 0.3888], ["Mo", "2e", 0.3505, 0.25, 0.5356], ["Mo", "2e", 0.502, 0.25, 0.2412], ["Mo", "2e", 0.7937, 0.25, 0.6836], ["Fe", "2e", 0.2111, 0.25, 0.8244]], "relaxed_in": "r²SCAN", "starting_structure": "a calculated one from the Alexandria database"}, "values": {"mean_charges_e": {"V": 0.58, "Mo": -0.36, "Fe": -0.67}, "charges_of_unlike_sites_e": {"V1": 0.51, "V2": 0.63, "V3": 0.61, "Mo1": -0.18, "Mo2": -0.47, "Mo3": -0.44}, "mean_basin_volumes_Å3": {"V": 11.3, "Mo": 16.6, "Fe": 14.5}}, "ground_state": {"method": "r²SCAN", "program": "our DFT code", "energy_above_hull_meV_per_atom": 102, "magnetic_order": "antiferromagnetic"}, "run_times": {"this_property": ["Our DFT code, r²SCAN single point with Bader charges (28 atoms, 252 k-points, spin-polarised): 3.3 min on 16 vCPUs (Intel Xeon)."]}}